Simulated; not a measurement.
{"formula": "BaZrH2Cl8", "space_group": "P-1", "property": "refractive index and optical absorption", "method": {"name": "r²SCAN+rVV10 by independent particles, moved to HSE06's gap, without excitons, local fields, phonons or spin–orbit coupling", "program": "dft", "known_error": "In our tests on 54 crystals with direct gaps over 1.2 eV, it missed the refractive index measured below the gap by 3% on average, while Abbe numbers were about a quarter too high, and absorption near the edge was often only half the measured."}, "notes": ["Local fields would lower the index and the absorption most for light polarised perpendicular to its chains.", "The onsets rest on HSE06's gap, which is too narrow in such halides, and leave out excitons, which lower a real edge and so take back part of that error. In our tests on five, that gap lay from 1.5 eV under the measured edge of absorption to 0.3 above it.", "Coordinates of k are in the reciprocal axes of the conventional cell.", "The remaining notes are on the crystal's structure and ground state.", "The gap of a halide in r²SCAN+rVV10 is typically 25 to 35% too narrow, by our tests."], "structure": {"cell": {"a": 6.156, "b": 6.571, "c": 8.585, "alpha": 83.2, "beta": 67.36, "gamma": 78.21}, "sites": [["Ba", "1a", 0, 0, 0], ["Zr", "1b", 0, 0, 0.5], ["H", "2i", 0.2815, 0.5838, 0.7235], ["Cl", "2i", 0.2305, 0.1345, 0.6325], ["Cl", "2i", 0.2252, 0.6488, 0.5091], ["Cl", "2i", 0.2934, 0.0681, 0.2088], ["Cl", "2i", 0.2991, 0.5458, 0.8756]], "relaxed_in": "r²SCAN+rVV10", "starting_structure": "a calculated one from the Alexandria database"}, "values": {"refractive_index_at_long_wavelengths": 1.77, "electronic_permittivity": 3.13, "refractive_index_at_589_nm": 1.81, "refractive_index_at_589_nm_by_polarisation": {"at 32° from a": 1.75, "at 27° from b": 1.79, "at 19° from c": 1.88}, "birefringence_at_long_wavelengths": 0.118, "birefringence_at_589_nm": 0.125, "abbe_number": 28, "onset_of_direct_absorption_at_1_per_μm_eV": 4.88, "onset_above_band_gap_eV": 0.26, "onset_of_direct_absorption_at_10_per_μm_eV": 5.03, "direct_absorption_at_589_nm_per_μm": 0, "efficiency_of_an_ideal_solar_cell_0.5_μm_thick_by_direct_absorption_percent": 0.0}, "ground_state": {"method": "r²SCAN+rVV10", "program": "dft", "energy_above_hull_meV_per_atom": 47, "magnetic_order": "none"}, "notes_on_the_results": {"notes": ["Every transition is moved up by 0.89 eV, which makes the least direct gap 4.66 eV, as in HSE06. The band gap in HSE06 is 4.61 eV, and without phonons nothing is absorbed between the two.", "The transition across r²SCAN+rVV10's least direct gap, at the zone-boundary point k = (0.5, 0, 0), is forbidden or nearly so: its Kane energy 2|p|²/m is under 0.01 eV. The first transition at that point whose mean Kane energy is 1 eV or more lies 0.49 eV higher.", "Some polarisation reaches 1 per μm at 4.79 eV, and at 5.00 eV all of them do, a spread of 0.21 eV. The first polarisation lies at 37° from b and the last nearly perpendicular to the ab plane, 89° apart.", "Up to 12 eV, the mean ε₂, smoothed by 0.1 eV, has peaks of 4.7 at 5.6 eV and 3.8 at 8.5 eV."]}, "run_times": {"this_property": ["HSE06 single point with band energies (12 atoms, 18 k-points, bands at 8 k-points): 7 s on 16 vCPUs (AMD EPYC).", "r²SCAN+rVV10 single point with independent-particle optics (12 atoms, 60 k-points, 107 bands, k·p interpolation between the k-points): 18 s on 16 vCPUs (AMD EPYC).", "r²SCAN+rVV10 single point with independent-particle optics (12 atoms, 60 k-points, 1 k-point for the optics, 39 empty bands): 12 s on 16 vCPUs (AMD EPYC).", "Together these used 9.9 vCPU-minutes."]}}